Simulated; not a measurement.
{"material": "amorphous Zr₇₂Ta₂₁Lu₇ oxide", "nominal_atomic_percent": {"Lu": 2.28, "O": 67.43, "Ta": 6.84, "Zr": 23.45}, "how_its_cells_were_made": "The learned potential PET-MAD-S 1.6 cooled 6 melts of about 100 atoms (starting temperature 3600 to 4200 K) at 86 to 250 K/ps, with its pressure corrected to DFT's, to 45% of their starting temperature, and then to 300 K in a few ps. VASP, in r²SCAN+rVV10 without spin, then relaxed each glass's atoms and volume at 0 K. Springs kept the hot anions from pairing. So fast a quench leaves more disorder than a real glass has, and the composition may really crystallise or unmix.", "cell": "Number 6 of 6. One cell's values scatter about the glass's.", "atoms_in_the_cell": {"Lu": 1, "O": 67, "Ta": 7, "Zr": 24}, "structure": {"method": "A learned potential's quench, last relaxed in r²SCAN+rVV10 by our DFT code.", "cubic_cell_side_angstrom": 10.769, "positions_angstrom": {"Lu": [[6.69, 7.9, 6.47]], "O": [[2.26, 8.86, 5.22], [2.28, 5.09, 8.25], [7.8, 6.37, 7.62], [4.97, 5.64, 1.59], [6.75, 1.35, 2.65], [10.39, 3.04, 3.67], [5.23, 2.96, 0.96], [2.84, 0.85, 6.97], [6.8, 8.8, 8.56], [8.43, 0.35, 4.17], [7.14, 4.74, 10.73], [5.76, 1.59, 8.28], [8.36, 10.23, 10.51], [5.07, 10.1, 2.66], [2.92, 5.88, 5.89], [3.49, 0.7, 0.77], [5.63, 1.83, 5.16], [7.26, 10.57, 6.46], [0.3, 6.7, 6.62], [10.03, 8.93, 4.52], [1.74, 10.45, 2.63], [4.08, 10.56, 5.04], [4.51, 7.67, 3.61], [10.16, 0.79, 6.3], [5.44, 4.29, 3.83], [2.94, 9.57, 8.97], [10.23, 6.67, 3.33], [4.36, 3.51, 6.37], [4.94, 6.9, 8.48], [7.87, 3.78, 3.79], [7.1, 8.88, 4.54], [5.6, 10.35, 10.21], [4.61, 8.99, 7.12], [8.94, 0.87, 8.57], [10.47, 5.34, 9.18], [8.47, 3.29, 9.15], [8.93, 8.6, 6.86], [1.87, 5.35, 0.27], [1.37, 8.17, 0.0], [6.23, 4.41, 7.86], [1.87, 7.64, 2.98], [1.87, 2.85, 1.7], [8.25, 6.45, 4.92], [10.0, 1.04, 1.59], [1.08, 9.24, 7.48], [9.97, 8.57, 9.36], [8.45, 3.21, 1.26], [2.9, 4.84, 2.9], [7.36, 8.82, 1.84], [9.72, 8.07, 1.34], [0.65, 3.12, 7.96], [6.44, 7.6, 10.67], [10.58, 3.1, 10.53], [4.66, 4.63, 9.71], [0.6, 0.29, 10.16], [8.6, 6.59, 10.02], [9.89, 4.33, 6.28], [5.52, 5.93, 5.89], [7.9, 2.7, 6.27], [7.32, 6.28, 2.39], [3.17, 1.95, 3.76], [7.06, 1.54, 10.54], [10.15, 5.34, 1.23], [2.7, 2.96, 10.11], [2.01, 3.06, 5.63], [4.09, 8.28, 0.66], [0.85, 5.2, 4.54]], "Ta": [[2.94, 9.75, 6.85], [1.29, 4.0, 9.59], [9.06, 10.18, 5.78], [0.98, 9.39, 9.41], [3.69, 1.85, 5.54], [9.17, 4.65, 10.6], [8.33, 8.44, 0.14]], "Zr": [[8.48, 7.8, 3.35], [1.65, 3.41, 3.62], [5.43, 0.8, 1.09], [7.03, 0.07, 8.66], [4.22, 5.24, 7.56], [3.2, 9.42, 3.41], [3.52, 4.23, 0.9], [1.61, 0.97, 1.14], [0.77, 6.87, 1.42], [6.37, 3.77, 5.68], [9.48, 2.48, 7.36], [8.85, 1.96, 2.95], [9.62, 7.04, 8.02], [6.29, 0.08, 4.26], [6.64, 4.36, 2.12], [1.15, 4.7, 6.56], [5.56, 7.64, 1.8], [9.12, 1.5, 10.56], [4.74, 8.7, 9.55], [6.11, 3.09, 9.5], [6.64, 6.09, 9.25], [9.49, 4.95, 4.4], [4.15, 5.82, 4.27], [0.75, 7.49, 4.77]]}}, "density": {"method": "The volume that VASP's r²SCAN+rVV10 gave after the learned potential's quench.", "known_error": "It was 4% from the measured density (root mean square) in 45 oxide glasses and dense films.", "g_per_cm3": 6.25}, "thermal_conductivity": {"method": "Calculated by the harmonic theory of Allen and Feldman, in r²SCAN+rVV10 without spin, by our plane-wave PAW DFT code. That relaxed the cell's atoms again at its volume, to 0.003 eV/Å, and found its force constants by perturbation theory, at 500 eV and Γ. They were interpolated to 4×4×4 wavevectors, with the long-ranged forces of the Born charges. A mode's diffusivity sums its couplings to the others by the heat flux, and we gave that sum's delta function a Gaussian's standard deviation of 1.2 meV, which is four spacings of the lower half of the modes. The modes have Bose–Einstein statistics, and the structure is frozen at every temperature. Anharmonicity, the long free paths of sound waves, any electrons' heat and a film's interfaces are left out.", "known_error": "It usually reads low, and it failed its check on films. For about 55 bulk oxide glasses at room temperature, it gave a median 0.8 of the measured value, and 0.65 to 1.1 for eight in ten. About a quarter of those were measured as diffusivities, which we multiplied by our own heat capacities. For 19 oxide and nitride films the median was 0.8 too, but that range was 0.5 to 1.6, and it predicted the changes between one laboratory's films no better than assuming none. In–Zn and In–Ga–Zn oxides read 0.45 to 0.75, and no oxide of Hf or Zr could be checked. Other temperatures are nearly unchecked, and the cold values can be much lower still, as Si₃N₄'s was at 100 K.", "cautions": ["Some of these results are doubtful; see the notes after them."], "at_300_k_w_per_m_k": 0.912, "along_x_y_and_z_at_300_k_w_per_m_k": [0.901, 0.899, 0.936], "by_temperature_w_per_m_k": {"100 K": 0.435, "150 K": 0.616, "200 K": 0.749, "250 K": 0.844, "300 K": 0.912, "400 K": 0.997, "500 K": 1.04, "600 K": 1.07}, "notes_on_the_results": {"cautions": ["In this cell, some interpolated modes away from Γ are imaginary, and are left out."]}}, "dielectric_response": {"method": "Perturbation theory in r²SCAN+rVV10 by our DFT code, on a shifted 2×2×2 mesh, with the ions' part from the harmonic modes at Γ. One soft mode can dominate that part in a cell.", "known_error": "These weren't themselves checked against measurements. In 356 oxide cells both constants were a median 2% above those of a method in VASP, whose static constant erred by about 25% against measured oxides. That one was 1.6 to 1.8 times too high for five of nine films with much La or Zr, and only 0.4 to 0.6 of the four highest measured constants, those of Nb₂O₅, SrTa₂O₆, LaLuO₃ and a bismuth borate.", "electronic_dielectric_constant": 4.6, "static_dielectric_constant": 23.0, "mean_born_charges_e": {"Lu": 3.98, "O": -2.51, "Ta": 5.73, "Zr": 5.16}}, "notes_on_the_results": {"remarks": ["2 of the 6 melts showed Bragg peaks at first, and ended amorphous only when cooled again, faster."]}, "run_times": ["r²SCAN+rVV10 relaxation, perturbation theory with a field and Allen–Feldman sums in our DFT code (99 atoms): 583 s on 16 vCPUs (AMD EPYC)."]}